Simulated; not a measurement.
{"formula": "RbIrF6", "space_group": "R-3m", "property": "magnetic ground state among collinear orders", "method": {"name": "r²SCAN", "program": "dft", "known_error": "On insulators without a U in our tests, it told rightly whether a magnet has a net moment or is an antiferromagnet in 124 of 135, missed measured ordered moments by 0.4 μB on average, and gave an order to 9 of 22 that really have none. Its competing phases and elements may have used any of our builds. Put on one zero, their energies agreed within 0.13 meV per atom in nine of ten, but about one magnetic run in fifty ended in another state."}, "notes": ["The moments are spins alone, and a site's is that within a sphere whose radius is about 0.4 of its atom's shortest bond. That holds only a third to three quarters of a 4d or 5d ion's spin.", "The values with spin–orbit coupling rest on a further run, with no atom moved and the spins started along c. All the others leave it out.", "The magnetic orders were compared without spin–orbit coupling, which is strong on Ir, and can change which is lowest."], "caution": "Some of these results are doubtful; see the notes after them.", "values": {"magnetic_order": "antiferromagnetic", "kind_of_order_is_decided_in_this_method": true, "net_moment_μB_per_formula_unit": 0.0, "site_moments_μB": {"Ir": [0.91, -0.91], "F": [0.1, -0.1]}, "with_spin_orbit": {"sizes_of_spin_moments_μB": {"Ir": 0.77}}, "without_it_on_the_same_k_points": {"sizes_of_spin_moments_μB": {"Ir": 0.91}}, "list_of_orders": [{"order": "the ground state's order (spins opposed in all of the Ir–Ir pairs at 5.13 Å)", "energy_meV_per_magnetic_atom": -2.7}, {"order": "spins opposed in 2/3 of the Ir–Ir pairs at 5.13 Å", "energy_meV_per_magnetic_atom": -1.8}, {"order": "spins opposed in half of the Ir–Ir pairs at 5.13 Å", "energy_meV_per_magnetic_atom": -1.3}, {"order": "spins opposed in 1/3 of the Ir–Ir pairs at 5.13 Å", "energy_meV_per_magnetic_atom": -0.9}, {"order": "parallel spins", "energy_meV_per_magnetic_atom": 0}]}, "structure": {"cell": {"a": 7.763, "c": 7.515}, "sites": [["Rb", "3a", 0, 0, 0], ["Ir", "3b", 0, 0, 0.5], ["F", "18h", 0.1149, 0.8851, 0.6448]], "relaxed_in": "r²SCAN", "starting_structure": "a calculated one, made by putting other elements into a structure from the Materials Project or the Crystallography Open Database and relaxing it with the learned potential PET-OMat"}, "ground_state": {"method": "r²SCAN", "program": "dft", "energy_above_hull_meV_per_atom": 0}, "notes_on_the_results": {"notes": ["By their coarse meshes of k-points, the list's energies can be several meV off.", "Spins are opposed in all of the Ir–Ir pairs at 5.13 Å and in none at 6.72 Å. The spins form alternating (001) layers, 2.5 Å apart.", "This is the lowest state found from six collinear starts. The list's distances and energies, per Ir, are from rougher runs with fewer k-points, on the structure relaxed from parallel spins. With the full k-points, and relaxed only where that promised a gain, this state lies 2.7 meV per Ir below parallel spins. Relaxing this order promised next to no gain, so its structure is the one to which the parallel start relaxed. The list leaves out the state without moments, which lies at +677.", "Without a U, the gap in r²SCAN of a compound with moments on an open d shell can be several times too narrow.", "By the formula's charges, its Ir has four 5d electrons, and in an octahedron spin–orbit coupling usually leaves such an ion with no moment (J = 0). So the real crystal may well have no moments on Ir, and no order of them. In our tests K₂OsBr₆ and Ba₂YIrO₆ kept their moments even with the coupling, though both are really non-magnetic (Warzanowski et al., doi:10.1103/PhysRevB.108.125120, 2023; and Hammerath et al., arXiv:1707.06027, 2017)."]}}